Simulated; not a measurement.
{"formula": "La8CoIr3", "space_group": "R-3m", "property": "Mössbauer parameters", "of": {"nucleus": "193Ir"}, "method": {"name": "r²SCAN+rVV10", "program": "our DFT code", "known_error": "In our tests its isomer shifts missed 7 measured ones by 0.12 mm/s on average, of a range of 2.5, but none was in an alloy."}, "notes": ["The parameters are for atoms at rest. They are calculated with harder PAW data than usual. Velocities are for the γ ray of 73 keV. The splitting has the sign of eQVzz, for the ground level's tabulated quadrupole moment Q of +751 mb (Stone, IAEA, INDC(NDS)-0833, 2021).", "The hyperfine field rests on the calculated magnetic order, leaves out its orbital and dipolar parts, which can be as large, and isn't given as a value. It has hardly been tested at this nucleus, and may be several times off.", "The isomer shift is against Ir metal, from the density at the nucleus by a straight line that is fitted to the measured shifts of 7 sites. So few sites make the known error itself unsure, and five of them are complex ions, which we calculated in salts of our own choice. We have compared this nucleus's splitting with measurement in only one oxide, where they agreed.", "Spin–orbit coupling is left out, which can move the gradients at and beside Ir. In our tests it moved some heavy elements' by next to nothing, and Bi's in Bi₂Se₃ by over half.", "In our repeats, our DFT code's and VASP's largest splittings of this nucleus differed by over a quarter in 8 of 34 crystals.", "The remaining notes are on the crystal's structure and ground state.", "r²SCAN puts the magnetic metals Cr, Fe and Co too low in energy beside many of their compounds, so one that has been made can seem unstable, most of all where that element is among its competing phases."], "caution": "Some of these results are doubtful; see the notes after them.", "values": {"sites": {"Ir": {"isomer_shift_mm_per_s": 3.53, "contact_hyperfine_field_T": null}}}, "structure": {"cell": {"a": 8.554, "c": 17.407}, "sites": [["La", "6c", 0, 0, 0.2516], ["La", "18h", 0.1626, 0.8374, 0.0819], ["Co", "3a", 0, 0, 0], ["Ir", "9e", 0.5, 0, 0]], "relaxed_in": "r²SCAN+rVV10", "starting_structure": "a calculated one from the Alexandria database"}, "ground_state": {"method": "r²SCAN+rVV10", "program": "our DFT code", "energy_above_hull_meV_per_atom": 63, "magnetic_order": "ferromagnetic"}, "notes_on_the_results": {"notes": ["The run for the nuclei lost most of the crystal's weak moments, so its values aren't those of the magnetic state.", "At Ir, a coarser mesh of k-points changes the quadrupole splitting by 0.15 mm/s.", "At Ir the calculation gives a contact hyperfine field of zero.", "By Löwdin's projections, Ir's d orbitals hold 8.09 electrons, and dxy + dx²−y² − (dxz + dyz)/2 − dz² is −0.02, with z along the axis of Vzz. These counts move charge from anions to cations, so they compare only between sites with like neighbours, and to about 0.03 electron. A positive imbalance makes Vzz more positive, but uneven p orbitals, which aren't counted, often outweigh it.", "The remaining notes are on the crystal's structure and ground state.", "The crystal's strongest bonds, judged by their lengths, formed layers before its relaxation, and now form a three-dimensional network.", "DFT often gives a metal weak moments that the real one lacks, so this one's may not be real."]}, "run_times": {"this_property": ["Our DFT code, r²SCAN+rVV10 single point with electric field gradients, 2 runs (12 atoms, spin-polarised, 800 eV cutoff): 2.6 min (7×7×7 k-mesh) and 9.3 min (676 k-points) on 16 vCPUs (AMD EPYC).", "Our DFT code, r²SCAN+rVV10 single point (12 atoms, 7×7×7 k-mesh, spin-polarised): 2.5 min on 16 vCPUs (AMD EPYC).", "Together these used 3.8 vCPU-hours."]}}